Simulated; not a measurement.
{"formula": "Cu3(PO4)2·H2O", "space_group": "C2/c", "property": "electric field gradients and quadrupole couplings", "method": {"name": "r²SCAN+U (U = 3 eV on Cu)", "program": "dft", "known_error": "In our tests on 74 crystals, none a known magnet or with a U, 83 quadrupole couplings lay typically 10% from the measured ones, but small ones can be far off, and in four salts with nearly degenerate d orbitals Fe's Mössbauer splittings were mostly 1.6 to 3 times too large."}, "notes": ["The gradients are for atoms at rest. Vzz is the tensor's principal value of largest size. A coupling is the size of eQVzz/h, for the isotope's tabulated quadrupole moment Q (Stone, IAEA, INDC(NDS)-0833, 2021). A site's number counts its element's sites in the structure's order.", "The gradients are those of the magnetic state, whose order, uneven filling of the orbitals or slight distortion can give a site a gradient or an asymmetry that the structure's symmetry forbids. Where it makes a site's atoms differ, the largest is given. An NQR line leaves out the hyperfine field of that order, which would split it.", "Our tests had no ²H. Where water or a CH₃, NH₃ or NH₄ group turns, a measured coupling is an average, and can be far smaller.", "The remaining notes are on the crystal's structure and ground state.", "In our tests on ten oxides and oxychlorides of divalent Cu, the gap in r²SCAN with a U missed measured ones by 0.4 eV on average, and was from 1.0 too narrow to 0.4 too wide.", "r²SCAN+U can choose the wrong magnetic order, or give one to a crystal that really has none."], "caution": "Some of these results are doubtful; see the notes after them.", "structure": {"cell": {"a": 17.841, "b": 6.198, "c": 12.114, "beta": 103.82}, "sites": [["Cu", "8f", 0.0885, 0.1864, 0.3586], ["Cu", "8f", 0.1133, 0.4136, 0.6775], ["Cu", "8f", 0.2337, 0.0954, 0.8996], ["H", "8f", 0.0308, -0.0087, 0.1369], ["H", "8f", 0.0481, 0.2307, 0.0965], ["P", "8f", 0.0674, 0.322, 0.9032], ["P", "8f", 0.2486, 0.106, 0.6451], ["O", "8f", 0.0187, 0.2624, 0.6235], ["O", "8f", 0.0229, 0.1488, 0.1488], ["O", "8f", 0.0816, 0.4917, 0.3237], ["O", "8f", 0.0964, 0.3827, 0.0273], ["O", "8f", 0.1102, 0.1211, 0.8718], ["O", "8f", 0.1648, 0.1648, 0.626], ["O", "8f", 0.2029, 0.2063, 0.3894], ["O", "8f", 0.2139, 0.4427, 0.2276], ["O", "8f", 0.2425, 0.4048, 0.9257]], "relaxed_in": "r²SCAN+U (U = 3 eV on Cu)", "starting_structure": "a measured one from the Crystallography Open Database"}, "values": {"sites": {"Cu1": {"Vzz_1e21_V_per_m2": -15.2, "asymmetry": 0.12, "isotope": "63Cu", "quadrupole_coupling_size_MHz": 80.7, "highest_NQR_line_MHz": 40.4}, "Cu2": {"Vzz_1e21_V_per_m2": 20.8, "asymmetry": 0.71, "Vzz_axis": "towards a neighbouring O", "isotope": "63Cu", "quadrupole_coupling_size_MHz": 110, "highest_NQR_line_MHz": 59.6}, "Cu3": {"Vzz_1e21_V_per_m2": 21.8, "asymmetry": 0.7, "Vzz_axis": "towards a neighbouring O", "isotope": "63Cu", "quadrupole_coupling_size_MHz": 116, "highest_NQR_line_MHz": 62.5}, "H1": {"Vzz_1e21_V_per_m2": 2.61, "asymmetry": 0.11, "isotope": "2H", "quadrupole_coupling_size_MHz": 0.18, "highest_NQR_line_MHz": 0.14}, "H2": {"Vzz_1e21_V_per_m2": 2.69, "asymmetry": 0.11, "isotope": "2H", "quadrupole_coupling_size_MHz": 0.186, "highest_NQR_line_MHz": 0.144}, "P1": {"Vzz_1e21_V_per_m2": -2.05, "asymmetry": 0.45}, "P2": {"Vzz_1e21_V_per_m2": -2.59, "asymmetry": 0.46}, "O1": {"Vzz_1e21_V_per_m2": 9.63, "asymmetry": 0.71, "isotope": "17O", "quadrupole_coupling_size_MHz": 5.96, "highest_NQR_line_MHz": 1.66}, "O2": {"Vzz_1e21_V_per_m2": -10.0, "asymmetry": 0.69, "isotope": "17O", "quadrupole_coupling_size_MHz": 6.2, "highest_NQR_line_MHz": 1.73}, "O3": {"Vzz_1e21_V_per_m2": -10.4, "asymmetry": 0.74, "isotope": "17O", "quadrupole_coupling_size_MHz": 6.44, "highest_NQR_line_MHz": 1.78}, "O4": {"Vzz_1e21_V_per_m2": 9.28, "asymmetry": 0.27, "isotope": "17O", "quadrupole_coupling_size_MHz": 5.75, "highest_NQR_line_MHz": 1.7}, "O5": {"Vzz_1e21_V_per_m2": 9.7, "asymmetry": 0.66, "isotope": "17O", "quadrupole_coupling_size_MHz": 6.0, "highest_NQR_line_MHz": 1.68}, "O6": {"Vzz_1e21_V_per_m2": 8.7, "asymmetry": 0.19, "isotope": "17O", "quadrupole_coupling_size_MHz": 5.39, "highest_NQR_line_MHz": 1.6}, "O7": {"Vzz_1e21_V_per_m2": -9.62, "asymmetry": 0.88, "isotope": "17O", "quadrupole_coupling_size_MHz": 5.96, "highest_NQR_line_MHz": 1.61}, "O8": {"Vzz_1e21_V_per_m2": -9.8, "asymmetry": 0.73, "isotope": "17O", "quadrupole_coupling_size_MHz": 6.07, "highest_NQR_line_MHz": 1.68}, "O9": {"Vzz_1e21_V_per_m2": 9.54, "asymmetry": 0.91, "isotope": "17O", "quadrupole_coupling_size_MHz": 5.9, "highest_NQR_line_MHz": 1.58}}}, "ground_state": {"method": "r²SCAN+U", "program": "dft", "energy_above_hull_meV_per_atom": 0, "magnetic_order": "antiferromagnetic"}, "notes_on_the_results": {"notes": ["By Löwdin's projections, Cu1's d orbitals hold 9.23 electrons, and dxy + dx²−y² − (dxz + dyz)/2 − dz² is −0.69, with z along the axis of Vzz; Cu2's d orbitals hold 9.21 electrons, and dxy + dx²−y² − (dxz + dyz)/2 − dz² is +0.66, with z along the axis of Vzz; Cu3's d orbitals hold 9.21 electrons, and dxy + dx²−y² − (dxz + dyz)/2 − dz² is +0.66, with z along the axis of Vzz. These counts move charge from anions to cations, so they compare only between sites with like neighbours, and to about 0.03 electron. A positive imbalance makes Vzz more positive, but uneven p orbitals, which aren't counted, often outweigh it.", "Where the asymmetry is near 1, Vzz's sign and axis say little.", "The remaining notes are on the crystal's structure and ground state.", "In rougher runs, whose k-points may differ, another magnetic order lies only 2.9 meV per Cu above the one that is given, and has a gap in r²SCAN+U that is about 0.3 eV narrower.", "The electrons with a U may settle in several states, and this is the lowest that a search found in this cell."]}, "run_times": {"this_property": ["r²SCAN+U single point with electric field gradients (128 atoms, 36 k-points, spin-polarised): 2.5 min on 32 vCPUs (AMD EPYC).", "r²SCAN+U single point (128 atoms, 36 k-points, spin-polarised): 3.6 min on 32 vCPUs (AMD EPYC).", "Together these used 3.3 vCPU-hours."]}}